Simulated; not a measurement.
{"material": "amorphous Sb₂₅Te₇₅", "family": "selector and phase-change alloys", "design": {"base": "Te", "second": "Sb", "second_percent": 25, "third": null, "third_percent": 0, "fourth": null, "fourth_percent": 0}, "nominal_atomic_percent": {"Sb": 25.0, "Te": 75.0}, "method": "One cell of this glass, which learned potentials quenched from the melt and DFT then relaxed. One cell's values scatter about the glass's. The melts were cooled under a load, which was chosen to bring six trial glasses near their measured densities. So fast a quench leaves more disorder than a real glass has, and the composition may really crystallise or unmix. VASP then calculated the cells in r²SCAN+rVV10 at one k-point, without spin. A cell counts as relaxed if no force is over 0.15 eV/Å. A learned potential proposes how the ions follow a strain or a field, and directions in which it slides are pinned. That can leave one cell's modulus a fifth too high. The moduli are Voigt's averages, an upper bound. Neighbours are counted within 0.4 Å of the sum of their covalent radii but not across four-membered rings, and their means are over the atoms. The mean bond length averages each kind of bond's median. The formation energy is from the elements' crystals and molecules, whose runs had their own cutoff and k-meshes, with no correction. The electrons' responses are plain r²SCAN's. The spectrum is of independent electrons on a finer mesh, with the empty bands raised by HSE06's shift. Tauc's line is fitted where α is 100,000 to 400,000 per cm. The index is at 1550 nm, from that spectrum alone. The index leaves out the defects' absorption, below the Tauc gap or under 0.25 eV in r²SCAN. A nearly gapless cell's index can be a fifth from the others'.", "check_against_measurements": {"summary": "Against measurements on chalcogenide films and glasses, this method's mean error, and its root-mean-square error in a change, were: density 3% low and 4% (32 cases, and 1 with no value); Young's modulus 14% low and 20% (32 cases); index 7% high and 11% (18 cases); dielectric constant κ 4% high and 24% (8 cases, and 2 with no value); Tauc gap 22% low and 29% (27 cases). Over amorphous materials of all sorts, they were 1% high and 2% for 50 bond lengths, and 1% high and 13% for 53 coordination numbers. Between like materials the Tauc gap did no better than predicting no change. There were too few cases to judge dielectric constant κ. No formation energy or thermal conductivity was compared.", "properties": {"density": {"bar": "met", "least_change_taken_as_resolved": "10%"}, "Young's modulus": {"bar": "missed, with an error in a change of 20%, against a bar of 13% and 44% for predicting no change", "least_change_taken_as_resolved": "22%"}, "refractive index": {"bar": "missed, with an error in a change of 11%, against a bar of 3.5% and 22% for predicting no change", "least_change_taken_as_resolved": "13%"}, "mean bond length": {"bar": "missed, with an error in a change of 2.7% among films, against a bar of 2% and 22% for predicting no change", "least_change_taken_as_resolved": "4%"}, "mean coordination number": {"bar": "missed, with an error in a change of 13% (15% among films), against a bar of 10% and 69% for predicting no change", "least_change_taken_as_resolved": "17%"}}, "failed": {"Tauc gap, between like materials": "an error in a change of 29%, against a bar of 9% and 24% for predicting no change"}}, "atoms_in_the_cell": {"Sb": 26, "Te": 77}, "density_g_per_cm3": 5.883, "youngs_modulus_gpa": 19.691, "mean_coordination": 2.66, "mean_bond_length_angstrom": 2.917, "formation_energy_ev_per_atom": 0.038, "bulk_modulus_gpa": 17.804, "shear_modulus_gpa": 7.483, "failures": [], "structure_from_the_learned_potential": {"cubic_cell_side_angstrom": 15.189, "positions_angstrom": {"Sb": [[0.127, 14.254, 11.866], [0.816, 13.341, 0.738], [3.189, 10.587, 2.002], [7.265, 9.587, 0.969], [8.484, 4.275, 14.095], [2.692, 7.78, 9.655], [10.312, 14.789, 6.202], [12.309, 2.304, 8.198], [0.58, 6.907, 1.034], [11.823, 7.304, 0.361], [6.899, 14.474, 8.147], [6.337, 9.66, 8.822], [6.118, 6.198, 3.42], [1.733, 6.701, 5.627], [2.486, 1.813, 4.357], [14.243, 8.909, 8.162], [8.183, 0.568, 12.845], [10.482, 8.564, 8.609], [12.889, 0.857, 3.263], [12.359, 3.141, 15.143], [1.203, 3.26, 8.071], [5.573, 13.353, 15.158], [9.024, 1.817, 2.252], [4.067, 1.238, 11.005], [9.365, 11.099, 4.731], [3.625, 12.516, 10.177]], "Te": [[12.496, 8.481, 10.722], [9.854, 4.475, 1.477], [1.149, 13.286, 4.957], [11.621, 13.392, 4.166], [1.792, 14.917, 9.573], [7.036, 1.447, 0.111], [3.163, 7.034, 13.786], [13.446, 13.493, 14.57], [14.712, 12.11, 3.022], [8.314, 8.763, 6.056], [2.586, 10.616, 6.266], [4.699, 9.686, 11.093], [9.371, 13.274, 13.889], [0.206, 9.188, 5.413], [4.085, 8.106, 6.64], [14.566, 11.458, 11.425], [0.833, 11.138, 8.939], [12.324, 14.763, 10.848], [4.592, 2.172, 2.378], [6.729, 12.493, 4.165], [1.842, 10.455, 12.946], [7.658, 3.106, 9.436], [13.961, 2.675, 10.497], [14.773, 1.83, 14.14], [3.863, 13.701, 2.149], [0.641, 10.143, 0.235], [3.442, 0.968, 13.754], [2.594, 13.268, 13.226], [4.727, 10.531, 14.794], [6.709, 3.424, 4.087], [8.707, 4.632, 6.031], [8.055, 12.91, 1.368], [9.184, 6.939, 4.041], [1.043, 7.251, 12.022], [9.879, 9.253, 2.256], [2.746, 7.754, 2.771], [14.994, 0.559, 5.685], [13.413, 14.802, 8.044], [6.353, 3.129, 11.866], [6.346, 5.661, 7.136], [0.598, 6.087, 8.317], [12.291, 9.616, 13.964], [3.813, 4.904, 2.06], [9.757, 6.461, 12.764], [7.249, 6.905, 9.558], [13.178, 3.868, 2.668], [9.094, 12.209, 7.442], [2.291, 3.874, 11.317], [12.091, 9.82, 5.077], [3.86, 15.055, 5.863], [7.316, 7.796, 12.547], [12.074, 11.49, 0.818], [11.169, 0.529, 0.903], [4.334, 5.491, 10.18], [12.062, 7.141, 6.623], [11.701, 12.055, 10.899], [5.784, 9.756, 3.411], [9.162, 0.784, 9.387], [3.222, 3.917, 6.087], [13.575, 7.85, 2.55], [7.656, 15.137, 5.212], [4.895, 12.216, 7.577], [8.584, 10.958, 10.208], [5.159, 1.569, 7.752], [0.739, 4.406, 2.574], [12.902, 5.417, 10.807], [14.14, 3.455, 6.322], [10.97, 2.218, 4.995], [12.083, 10.888, 7.694], [8.154, 10.58, 13.033], [3.196, 4.152, 13.986], [13.682, 5.677, 14.119], [10.299, 2.538, 12.724], [11.106, 5.224, 8.698], [5.911, 14.017, 11.055], [0.64, 0.974, 1.364], [6.549, 6.797, 0.658]]}}, "structure_relaxed_by_dft": {"cubic_cell_side_angstrom": 15.421, "positions_angstrom": {"Sb": [[0.226, 14.426, 12.0], [0.679, 13.315, 0.642], [3.632, 11.333, 1.938], [7.417, 9.697, 0.885], [8.631, 4.393, 14.216], [2.669, 7.832, 9.978], [10.533, 14.988, 6.146], [12.708, 2.284, 8.137], [0.309, 6.919, 1.118], [11.796, 7.398, 0.416], [6.934, 14.757, 8.064], [6.489, 9.726, 9.115], [6.296, 6.515, 3.58], [1.52, 6.94, 5.749], [2.721, 1.994, 4.324], [14.346, 9.022, 8.407], [8.403, 0.576, 13.015], [10.608, 8.68, 8.824], [13.254, 0.876, 3.202], [12.561, 3.176, 15.389], [1.348, 3.477, 8.092], [6.067, 13.8, 15.274], [9.19, 1.921, 2.232], [4.065, 1.177, 11.085], [9.63, 11.225, 4.774], [3.666, 12.591, 10.238]], "Te": [[12.565, 8.577, 10.945], [9.975, 4.547, 1.42], [1.314, 13.44, 4.814], [11.496, 13.574, 3.95], [1.727, 15.12, 9.708], [7.211, 1.477, 0.058], [2.853, 6.676, 14.693], [13.587, 13.496, 14.749], [14.989, 12.138, 3.028], [8.395, 8.947, 6.179], [2.647, 10.781, 6.482], [4.761, 9.937, 11.311], [9.679, 13.594, 14.049], [0.073, 9.378, 5.619], [3.867, 8.236, 7.021], [14.529, 11.675, 11.534], [0.655, 11.264, 9.165], [12.574, 15.148, 10.795], [4.722, 2.613, 2.287], [7.096, 12.843, 4.115], [1.565, 10.261, 13.028], [7.776, 3.017, 9.552], [14.371, 2.764, 10.424], [14.894, 1.742, 14.315], [4.261, 14.122, 2.019], [0.876, 10.191, 0.276], [3.496, 0.672, 13.817], [2.53, 13.114, 13.233], [4.944, 11.064, 14.871], [6.712, 3.695, 3.973], [8.755, 4.867, 6.326], [8.419, 13.162, 1.352], [9.256, 7.017, 4.311], [1.129, 7.272, 12.599], [9.979, 9.264, 2.317], [2.387, 8.14, 3.126], [0.004, 0.432, 5.616], [13.803, 15.044, 8.054], [6.391, 3.087, 11.96], [6.431, 5.577, 7.648], [0.597, 6.187, 8.657], [12.362, 9.675, 14.214], [3.605, 5.725, 2.322], [9.927, 6.619, 12.969], [7.229, 6.989, 10.006], [13.458, 3.791, 2.667], [9.172, 12.256, 7.439], [2.218, 3.917, 11.806], [12.254, 9.827, 5.133], [4.014, 0.045, 5.934], [7.537, 8.122, 12.937], [12.301, 11.544, 0.855], [11.367, 0.626, 0.898], [4.31, 5.588, 10.676], [12.131, 7.072, 6.955], [11.789, 12.507, 10.88], [5.986, 10.117, 3.296], [9.178, 0.592, 9.441], [3.328, 4.139, 6.029], [13.452, 7.757, 2.7], [7.839, 0.019, 5.231], [4.973, 12.184, 7.613], [8.742, 11.21, 10.347], [5.427, 1.75, 7.792], [0.864, 4.459, 2.549], [13.079, 5.315, 11.02], [14.537, 3.503, 6.327], [11.256, 2.141, 4.982], [12.188, 10.938, 7.751], [8.412, 10.871, 13.179], [3.413, 3.65, 14.273], [13.881, 5.847, 14.438], [10.435, 2.617, 12.895], [11.221, 5.202, 8.978], [5.855, 14.256, 11.031], [0.581, 0.797, 1.225], [6.739, 6.886, 0.824]]}}, "run_times": ["melt and quench on a learned NEP in LAMMPS, and an anneal on PET-MAD-S 1.6, 6 runs (97 to 103 atoms): 629 to 1,347 s each on 4 vCPUs (AMD EPYC, Intel Xeon).", "r²SCAN+rVV10 relaxation in VASP, 6 runs (97 to 103 atoms): 1,426 to 3,064 s each on 16 vCPUs (AMD EPYC, Intel Xeon).", "a step, with no result, 4 runs: 77 to 140 s each on 16 vCPUs (AMD EPYC, Intel Xeon).", "r²SCAN+rVV10 elastic constants in VASP, 6 runs (97 to 103 atoms): 945 to 2,142 s each on 16 vCPUs (AMD EPYC, Intel Xeon).", "HSE06 levels in VASP, 4 runs (97 to 103 atoms): 137 to 245 s each on 16 vCPUs (AMD EPYC, Intel Xeon).", "r²SCAN optical spectrum in VASP, 4 runs (97 to 103 atoms): 428 to 516 s each on 16 vCPUs (Intel Xeon)."]}